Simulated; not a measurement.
{"formula": "Cr2MnGaN", "space_group": "Pmm2", "property": "plasma frequency and Fermi velocity", "method": {"name": "r²SCAN", "program": "The DFT code and BoltzTraP2 26.3.1", "known_error": "In our tests on 28 metals, its plasma frequencies missed the measured ones by 13% in the median and were mostly too high, most of all in the magnets Fe and FeSn, at 1.7 and 2.6 times the measured."}, "notes": ["BoltzTraP2 interpolated the bands from 693 irreducible k-points. The sums over the Fermi surface are at 300 K, without spin–orbit coupling. The plasma frequency is Drude's, unscreened. All electrons are taken to have one mean free path λ, which isn't calculated. Correlations that make electrons heavier are left out.", "These are the figures of the magnetic order that is given, and can change much with that order.", "The remaining notes are on the crystal's structure and ground state.", "A non-collinear magnetic order, of which none was calculated, may be lower.", "r²SCAN can give a metal moments that are too large, or that the real one lacks, and can choose the wrong order.", "r²SCAN puts the magnetic metals Cr, Fe and Co too low in energy beside many of their compounds, so this crystal's energy above the hull may be too high."], "structure": {"cell": {"a": 3.953, "b": 4.005, "c": 3.957}, "sites": [["Cr", "1a", 0, 0, 0], ["Cr", "1b", 0, 0.5, 0.4509], ["Mn", "1c", 0.5, 0, 0.537], ["Ga", "1d", 0.5, 0.5, 0.9971], ["N", "1a", 0, 0, 0.5014]], "relaxed_in": "r²SCAN", "starting_structure": "a calculated one from the Alexandria database"}, "values": {"plasma_frequency_eV": 3.09, "rms_fermi_velocity_1e5_m_per_s": 2.83, "resistivity_times_mean_free_path_1e-16_ohm_m2": 15.8, "lowest_plasma_frequency_eV": 2.1, "highest_plasma_frequency_eV": 3.67, "resistivity_times_mean_free_path_along_best_axis_1e-16_ohm_m2": 10.9, "resistivity_times_mean_free_path_along_worst_axis_1e-16_ohm_m2": 30.6}, "ground_state": {"method": "r²SCAN", "program": "dft", "energy_above_hull_meV_per_atom": 73, "magnetic_order": "antiferromagnetic"}, "notes_on_the_results": {"notes": ["The plasma frequency is 3.67 eV along b, 3.28 along a and 2.10 along c, with a root mean square of 3.09. On their own k-mesh, these sums have 0.57 states per eV and atom at the Fermi level.", "The resistivity times λ is 10.9 × 10⁻¹⁶ Ω m² along b, 15.3 along a and 30.6 along c, with a harmonic mean of 15.8.", "The remaining notes are on the crystal's structure and ground state.", "The crystal's relaxation began in space group P4/mmm with 5 atoms in the primitive cell, and didn't keep that symmetry."]}, "run_times": {"this_property": ["r²SCAN single point with band energies, 5 runs (10 atoms, 700 k-points, spin-polarised): from 20 s (bands at 115 k-points) to 45 s (bands at 693 k-points) on 16 vCPUs (AMD EPYC), summing to 3.0 min.", "BoltzTraP2, band interpolation and Boltzmann transport, 3 runs (10 atoms, 12 bands): from 5 s (115 irreducible k-points) to 8 s (693 irreducible k-points) on 4 vCPUs (AMD EPYC), summing to 18 s.", "Together these used 50 vCPU-minutes."]}}